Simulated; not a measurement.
{"conductor": "Ru (hcp)", "grain_boundary": "asymmetric 86° boundary (8 -9 1 5)/(4 -3 -1 -15)", "series": ["Asymmetric high-angle grain boundaries in Ru (hcp)"], "method_of_the_energies": "Plane-wave PAW DFT in our DFT code, at 0 K, without vibrations or spin–orbit coupling. The periodic cell has 232 atoms, and two boundaries about 15 Å apart, which an inversion makes alike. r²SCAN relaxed its atoms (to 0.015 eV/Å, on a coarser mesh, and without the program's test for saddles) and its third vector. The energies are single points on a mesh of 20 k-points in the whole zone, in a single layer along the normal, with a Gaussian smearing of 0.15 eV extrapolated to none, and with the search for lower electronic states on. Those in PBEsol and RPBE are on r²SCAN's structures, scaled evenly to each method's own bulk volume. The plane waves fade out smoothly around 450 eV in r²SCAN, 450 eV in PBEsol and 450 eV in RPBE. The boundary's energy is the excess over the perfect crystal, strained as each grain is, on the same k-points in the plane, so that much of their error cancels.", "method_of_the_resistance": "Landauer transmission at zero bias between two semi-infinite perfect crystals, from plane-wave PAW DFT in our DFT code, in r²SCAN, PBEsol and LAK (the meta-GGA of Lebeda, Aschebrock and Kümmel), all on one structure. The junction's potential comes from a slab of 349 atoms, with about 15 Å or more of each crystal, k-points that span 38 Å or more, a Gaussian smearing of 0.1 eV and no search for lower electronic states. Each crystal's potential comes from a bulk run of its own. The plane waves fade out smoothly around 450 eV in r²SCAN, 360 eV in PBEsol and 570 eV in LAK. The conductance per area, G, is averaged over the electrons' energies at 300 K, with the atoms at rest, and is summed over 52 inequivalent k-points in r²SCAN, on a fixed mesh of 10×10. With G₁ and G₂ the perfect crystals' ballistic conductances, the specific resistance is 1/G − (1/G₁ + 1/G₂)/2, a formula that takes the arriving electrons' directions to be randomised. 1 fΩ m² is 10⁻¹⁵ Ω m². The junction is one boundary of the periodic cell, cut midway to the next on each side, and not relaxed again. The program's second, refined self-consistent run was left out.", "structure_found_by": "Learned potentials only proposed the structures. 2 independent searches, and one more from their best, made 1,763 trials on the learned NEP89 and PET-MAD-XS, many with annealing, that varied the grains' slide and the boundary's number of atoms. The learned PET-MAD ranked the best. r²SCAN relaxed 5 candidates, and this is the lowest that ended soundly, as the relaxation's mesh ranked them. No larger repeat was tried, and the search kept the boundary to a layer about 10 Å thick.", "tests": "These tests began from our usual meshes, which have a single layer of k-points along the normal. We tested one randomly drawn high-angle boundary in each of nine conductors, in r²SCAN. Grains about 1.7 times as thick changed the energy by at most 3%. Outside MoSi2, they changed the resistance by 4% in Cu and by under 2% in the rest. In six, 18 Å of each crystal in place of 11, and a finer sum over k-points, each changed the resistance by under 1%. MoSi2's changed by 7% with a longer slab and by 2% with a finer sum. Searches twice as long, from other seeds, changed the energy by at most 1.9% for eight boundaries in elemental metals and eight in compounds, but two of their resistances by 5 and 9%. For one boundary each in CoAl, RhAl, IrAl, NiSi and NiSi2, 22 Å of each crystal in place of 15 changed the resistance by at most 0.4%, though a crystal's potential had strayed by up to 0.5 eV. On 15 ordered grain boundaries in 11 conductors, 25 Å of each crystal in the slab changed the resistance by at most 0.5%. As a second code, SIESTA with TBtrans repeated 21 of our smaller general boundaries and faults in PBEsol, on the same structures and by the same formula. Of those, 9 had guests, and all were drawn at random. Our DFT code's whole resistance differed from SIESTA's by a median 0.9%, and by at most 19%.", "lab_check": "This method missed its lab check. As a share of what measured polycrystals show for each boundary crossed, which is itself uncertain by up to twofold, the median resistance of three to five clean general boundaries was about 110% in Al, 30% in Cu and 30% in Ni. Against less certain measurements it was about 110% in Ag, 50% in Au and 90% in Mo. In Zn the search gave too few boundaries to compare. Earlier studies by this method missed too, as real boundaries in bulk metals resisted more than the calculated ones. These energies haven't been compared with measurements.", "geometry": {"chosen": "At random, from the boundaries with unlike planes on the two sides that fit a small periodic cell, are turned by over 15° and lie over 10° from a symmetric one. It stands for a general boundary, but isn't a draw from a real film's.", "lower grain": {"plane": "(8 -9 1 5)", "along_x": "[0 -1 1 -2]"}, "upper grain": {"plane": "(4 -3 -1 -15)", "along_x": "[-2 -5 7 0]"}, "disorientation_deg": 86, "that_smallest_equivalent_rotation's_axis_from_the_boundary's_normal_deg": 52, "largest_strain_of_either_grain_in_the_plane_percent": 0.14, "r²SCAN_lattice_constants_A": [2.704, 2.704, 4.262]}, "energy_J_m2": {"r²SCAN": 2.27, "PBEsol": 2.44, "RPBE": 2.08}, "resistance": {"r²SCAN": {"specific_resistance_fOhm_m2": 0.814, "conductance_per_fOhm_m2": 0.7023, "perfect_crystal's_ballistic_conductance_per_fOhm_m2": {"lower grain": 1.53, "upper grain": 1.76}, "percent_of_channels_reflected": {"lower grain": 54.2, "upper grain": 60.1}, "percent_that_must_reflect_for_want_of_a_channel_at_the_same_wavevector_of_this_cell": {"lower grain": 0.0, "upper grain": 13.0}, "change_in_the_resistance_on_every_other_k_point_percent": 0.7}, "PBEsol": {"specific_resistance_fOhm_m2": 0.816, "conductance_per_fOhm_m2": 0.7002, "perfect_crystal's_ballistic_conductance_per_fOhm_m2": {"lower grain": 1.53, "upper grain": 1.75}, "percent_of_channels_reflected": {"lower grain": 54.2, "upper grain": 60.1}, "percent_that_must_reflect_for_want_of_a_channel_at_the_same_wavevector_of_this_cell": {"lower grain": 0.0, "upper grain": 13.0}, "change_in_the_resistance_on_every_other_k_point_percent": 0.6}, "LAK": {"specific_resistance_fOhm_m2": 0.822, "conductance_per_fOhm_m2": 0.6992, "perfect_crystal's_ballistic_conductance_per_fOhm_m2": {"lower grain": 1.54, "upper grain": 1.77}, "percent_of_channels_reflected": {"lower grain": 54.5, "upper grain": 60.4}, "percent_that_must_reflect_for_want_of_a_channel_at_the_same_wavevector_of_this_cell": {"lower grain": 0.0, "upper grain": 13.0}, "change_in_the_resistance_on_every_other_k_point_percent": 0.8}}, "its_range_across_methods_as_percent_of_their_mean": 1.0, "resistivity_that_one_such_boundary_across_a_line_every_10_nm_would_add_uOhm_cm": {"r²SCAN": 8.14, "PBEsol": 8.16, "LAK": 8.22}, "resistance_over_that_of_a_wall_that_scatters_every_electron_at_random": {"r²SCAN": 1.3, "PBEsol": 1.3, "LAK": 1.4}, "copper_by_the_same_methods": {"of": "the mean of six asymmetric high-angle grain boundaries", "specific_resistance_fOhm_m2": {"r²SCAN": 0.185, "PBEsol": 0.184, "LAK": 0.19}, "this_one's_over_that": {"r²SCAN": 4.4, "PBEsol": 4.4, "LAK": 4.3}}, "another_form_of_this_boundary": {"about": "In r²SCAN, the next form, as the relaxation's mesh ranked them.", "energy_J_m2": 2.29, "specific_resistance_fOhm_m2": 0.823}, "the_boundary": {"about": "In r²SCAN, against the perfect crystal with as many atoms. An atom is disturbed if its dozen or so nearest neighbours lie, as a root mean square, over 0.26 Å from their places on either side.", "repeat's_area_A2": 103.6, "excess_volume_A3_per_A2": 0.33, "disturbed_atoms_per_nm2": 38.6, "thickness_of_their_layer_A": 6.7, "change_in_pairs_within_3.24_A_per_nm2": {"Ru–Ru": -19.3}, "shortest_distances_A": {"Ru–Ru": {"here": 2.38, "in_the_bulk": 2.64}}, "roomiest_hole's_distance_to_its_atoms_A": {"here": 2.19, "in_the_bulk": 1.89}}, "structure": {"repeat_in_the_plane_A": [[9.7382, 0.0, 0.0], [0.3638, 10.6345, 0.0]], "lower_crystal": {"fills_the_heights_below_A": -0.13, "vectors_A": [[9.7382, 0.0, 0.0], [0.3638, 10.6345, 0.0], [1.1266, -2.4437, 0.2608]], "atoms_A": [["Ru", 5.617, 1.09, -0.022], ["Ru", 4.123, 0.629, 2.108]]}, "atoms_between_A": [["Ru", 5.617, 1.089, -0.02], ["Ru", 4.485, 9.546, 0.02], ["Ru", 7.106, 9.277, 0.233], ["Ru", 5.614, 7.102, 0.284], ["Ru", 8.233, 6.833, 0.502], ["Ru", 6.733, 4.657, 0.548], ["Ru", 9.358, 4.391, 0.766], ["Ru", 7.856, 2.217, 0.807], ["Ru", 0.748, 1.951, 1.025], ["Ru", 9.349, 10.404, 1.062], ["Ru", 2.239, 10.138, 1.289], ["Ru", 0.743, 7.96, 1.314], ["Ru", 3.367, 7.7, 1.537], ["Ru", 1.874, 5.519, 1.585], ["Ru", 4.5, 5.253, 1.812], ["Ru", 2.999, 3.077, 1.851], ["Ru", 5.614, 2.811, 2.059], ["Ru", 4.126, 0.629, 2.113], ["Ru", 6.736, 0.366, 2.314], ["Ru", 5.62, 8.827, 2.37], ["Ru", 8.234, 8.548, 2.58], ["Ru", 6.752, 6.375, 2.637], ["Ru", 9.364, 6.108, 2.831], ["Ru", 7.88, 3.926, 2.91], ["Ru", 0.764, 3.676, 3.109], ["Ru", 8.99, 1.49, 3.143], ["Ru", 1.89, 1.224, 3.345], ["Ru", 0.756, 9.682, 3.424], ["Ru", 3.381, 9.408, 3.614], ["Ru", 1.863, 7.249, 3.668], ["Ru", 4.502, 6.978, 3.854], ["Ru", 2.987, 4.807, 3.95], ["Ru", 5.613, 4.52, 4.161], ["Ru", 4.098, 2.335, 4.213], ["Ru", 6.709, 2.066, 4.413], ["Ru", 5.565, 10.52, 4.496], ["Ru", 8.202, 10.286, 4.64], ["Ru", 6.736, 8.1, 4.75], ["Ru", 9.372, 7.822, 4.924], ["Ru", 7.885, 5.645, 4.985], ["Ru", 0.776, 5.41, 5.227], ["Ru", 9.018, 3.254, 5.237], ["Ru", 0.381, 0.777, 5.388], ["Ru", 1.879, 2.946, 5.514], ["Ru", 1.91, 8.99, 5.752], ["Ru", 2.973, 0.518, 5.803], ["Ru", 3.033, 6.553, 5.941], ["Ru", 4.522, 8.699, 6.075], ["Ru", 5.61, 6.268, 6.183], ["Ru", 4.143, 4.021, 6.292], ["Ru", 6.798, 3.745, 6.482], ["Ru", 7.882, 1.365, 6.609], ["Ru", 5.242, 1.597, 6.641], ["Ru", 9.322, 9.537, 6.84], ["Ru", 6.713, 9.86, 6.866], ["Ru", 7.88, 7.354, 7.081], ["Ru", 0.864, 7.177, 7.266], ["Ru", 9.034, 4.987, 7.367], ["Ru", 1.921, 4.673, 7.491], ["Ru", 2.923, 2.141, 7.82], ["Ru", 0.374, 1.285, 7.863], ["Ru", 4.038, 10.201, 8.171], ["Ru", 4.059, 5.794, 8.172], ["Ru", 6.633, 5.418, 8.391], ["Ru", 1.418, 9.594, 8.522], ["Ru", 5.695, 8.089, 8.564], ["Ru", 5.223, 3.384, 8.598], ["Ru", 6.755, 1.034, 8.814], ["Ru", 8.08, 3.128, 8.871], ["Ru", 8.178, 9.094, 8.991], ["Ru", 0.875, 3.274, 9.164], ["Ru", 3.132, 7.903, 9.294], ["Ru", 0.439, 7.373, 9.675], ["Ru", 4.54, 1.42, 9.908], ["Ru", 2.014, 0.911, 9.985], ["Ru", 7.697, 6.815, 9.998], ["Ru", 9.108, 0.343, 10.27], ["Ru", 2.356, 5.478, 10.356], ["Ru", 5.044, 6.091, 10.359], ["Ru", 9.442, 5.001, 10.579], ["Ru", 6.816, 10.298, 10.762], ["Ru", 4.242, 9.679, 10.838], ["Ru", 6.829, 4.261, 10.862], ["Ru", 1.618, 9.178, 11.072], ["Ru", 4.23, 3.731, 11.172], ["Ru", 1.674, 3.165, 11.465], ["Ru", 8.767, 8.64, 11.473], ["Ru", 8.71, 2.583, 11.604], ["Ru", 6.11, 7.984, 11.669], ["Ru", 3.454, 7.375, 11.89], ["Ru", 6.123, 1.967, 11.943], ["Ru", 0.873, 6.763, 12.158], ["Ru", 3.467, 1.327, 12.202], ["Ru", 0.851, 0.775, 12.43], ["Ru", 7.969, 6.161, 12.455], ["Ru", 7.986, 0.2, 12.729], ["Ru", 5.352, 5.544, 12.776], ["Ru", 2.743, 4.981, 12.92], ["Ru", 5.684, 10.18, 13.032], ["Ru", 9.848, 4.38, 13.153], ["Ru", 3.098, 9.62, 13.235], ["Ru", 7.239, 3.782, 13.44], ["Ru", 0.498, 9.02, 13.546], ["Ru", 4.606, 3.185, 13.715], ["Ru", 7.598, 8.408, 13.786], ["Ru", 1.983, 2.59, 14.015], ["Ru", 4.973, 7.81, 14.04], ["Ru", 9.112, 2.019, 14.259], ["Ru", 2.355, 7.21, 14.28], ["Ru", 6.483, 1.41, 14.5], ["Ru", 9.481, 6.617, 14.518], ["Ru", 3.855, 0.821, 14.797], ["Ru", 6.857, 6.029, 14.82], ["Ru", 1.232, 0.23, 15.021], ["Ru", 4.223, 5.428, 15.104], ["Ru", 8.724, 10.263, 15.302], ["Ru", 1.609, 4.845, 15.312]], "upper_crystal": {"fills_the_heights_above_A": 15.447, "vectors_A": [[-9.7382, 0.0, 0.0], [-0.3638, -10.6345, 0.0], [-2.6212, -0.5951, 0.2604]], "atoms_A": [["Ru", 1.61, 4.843, 15.339], ["Ru", 1.987, 2.601, 13.993]]}}, "run_times": ["r²SCAN relaxation of the bulk, in our DFT code (2 atoms): 11 s on 16 vCPUs (AMD EPYC).", "r²SCAN relaxation of the two strained crystals, in our DFT code (2 atoms): 26 s on one H200.", "search for the boundary's low forms, on the learned potentials NEP89, PET-MAD-XS and PET-MAD, 3 runs: 1,917 to 2,163 s each on 32 vCPUs (AMD EPYC, Intel Xeon).", "r²SCAN relaxation of a form of the boundary, in our DFT code, 5 runs (232 to 242 atoms): 18 to 31 s each on one H200.", "r²SCAN single points of the grains' perfect crystals, in our DFT code, 2 runs (2 atoms): 6 to 13 s each on one H200.", "r²SCAN single point of the bicrystal, in our DFT code (232 atoms): 147 s on one H100.", "PBEsol relaxation of the bulk, in our DFT code (2 atoms): 8 s on 16 vCPUs (AMD EPYC).", "PBEsol single point of the bicrystal, in our DFT code (232 atoms): 84 s on one H200.", "PBEsol single points of the grains' perfect crystals, in our DFT code (2 atoms): 11 s on one H100.", "RPBE relaxation of the bulk, in our DFT code (2 atoms): 9 s on 16 vCPUs (AMD EPYC).", "RPBE single point of the bicrystal, in our DFT code (232 atoms): 50 s on one H200.", "RPBE single points of the grains' perfect crystals, in our DFT code (2 atoms): 9 s on one H200.", "r²SCAN transmission in our DFT code, 2 runs (349 to 350 atoms): 281 to 289 s each on one H200.", "PBEsol transmission in our DFT code (349 atoms): 243 s on one H200.", "LAK transmission in our DFT code (349 atoms): 370 s on one H200.", "r²SCAN single point of the bicrystal, in our DFT code (232 atoms): 147 s on one H200."]}